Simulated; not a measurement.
{"formula": "Pb8MnSi6O21", "space_group": "R-3c", "property": "lattice thermal conductivity", "of": {"temperature_K": 300}, "method": {"name": "the phonons' Boltzmann equation with three-phonon, four-phonon and isotope scattering but none by spins, and wave-like tunnelling between branches, on forces from r²SCAN+U", "program": "The DFT code, phono3py 4.13 and FourPhonon 1.3, with our own scripts for the force constants", "known_error": "In our test of r²SCAN near 300 K on 7 crystals with such strongly damped phonons, it was typically a factor of 1.4 from the measured value, and mostly too low. None of those was a metal or a magnet, or held hydrogen."}, "notes": ["The crystal is taken as perfectly ordered, and any mixing of its elements on one kind of site, as in a solid solution, would usually lower the conductivity, and greatly if their masses differ widely.", "The conductivity is a mean over directions, for the perfect lattice as it is at 0 K, whether or not that survives to this temperature.", "The force constants were fitted to the forces in 24 randomly displaced supercells, with Born charges found by perturbation theory with PBEsol+U, on the crystal as relaxed in that, with a U of 3.9 eV on Mn.", "The forces are those of the ferromagnetic state that was calculated, at 0 K. Heat that the spins carry is left out, and so is their scattering of phonons. That scattering would lower the lattice's part, above all where the spins are disordered. In our test at 300 K, MnF₂, MnO and MnTe, and NiO and Fe₂O₃ with a U, came out at 0.7 to 1.4 times their measured conductivities, but Cr₂O₃ at 3.4 times.", "The strongest bonds set the cubic forces' share, which says little of a loosely held atom.", "The carriers' medians are weighted by the heat that each mode carries, and that of the free path needn't be the product of the other two. These medians follow whichever modes still carry the heat, so more scattering can raise them.", "Branches are counted from the lowest at each wavevector.", "The phonons' mesh has 75 wavevectors, and a listed mode's share of the heat is that of all its equivalent wavevectors together. The modes nearest Γ also stand for the longer waves that the mesh misses, so their shares, and those of the lowest frequencies, depend on the mesh. The four-phonon rates are sampled at random, so the lifetime and share of a mode that is scattered mostly that way can be far off.", "Tunnelling between branches is in the conductivity, and is left out of the shares of the heat and of the medians.", "An element's sites are numbered in the order in which the structure lists them.", "The heat capacity and the diffusivity too are the vibrations' alone.", "Wavevectors q are in the reciprocal axes of the conventional cell.", "The vibrations are calculated without spin–orbit coupling, which can shift them with such heavy atoms.", "The remaining notes are on the crystal's structure and ground state.", "In our tests on oxides of divalent Mn or Ni, the gap in r²SCAN with a U was mostly too narrow, by up to 1.8 eV.", "r²SCAN+U can choose the wrong magnetic order, or give one to a crystal that really has none."], "caution": "Some of these results are doubtful; see the notes after them.", "structure": {"cell": {"a": 9.843, "c": 38.44}, "sites": [["Pb", "12c", 0, 0, 0.1628], ["Pb", "36f", 0.0211, 0.2573, 0.4604], ["Mn", "6a", 0, 0, 0.25], ["Si", "36f", -0.004, 0.398, 0.9511], ["O", "18e", 0.387, 0, 0.25], ["O", "36f", -0.047, 0.3786, 0.1823], ["O", "36f", 0.0394, 0.186, 0.2121], ["O", "36f", 0.0613, 0.4767, 0.057]], "relaxed_in": "r²SCAN+U (U = 1.7 eV on Mn)", "starting_structure": "a calculated one from the Materials Project"}, "values": {"conductivity_W_per_m_K": 0.72, "conductivity_by_axis_W_per_m_K": {"a": 0.6, "b": 0.6, "c": 0.96}, "isotopically_pure_conductivity_W_per_m_K": 0.72, "conductivity_in_100_nm_grains_W_per_m_K": 0.69, "conductivity_by_axis_within_one_100_nm_grain_W_per_m_K": {"a": 0.58, "b": 0.58, "c": 0.9}, "frequency_below_which_heat_is_carried_in_100_nm_grains_cm-1": {"50%": 29, "90%": 365}, "percent_of_heat_by_the_lowest_three_branches_in_100_nm_grains": 55, "lattice_thermal_diffusivity_mm2_per_s": 0.35, "isochoric_heat_capacity_MJ_per_m3_K": 2.04, "heat_carriers": {"median_free_path_nm": 7.7, "median_speed_km_per_s": 1.6, "median_lifetime_ps": 3.9, "percent_of_heat_capacity_that_carries_half_the_heat": 0.54}, "frequency_below_which_heat_is_carried_cm-1": {"50%": 29, "90%": 309}, "percent_of_heat_by_frequency_cm-1": {"0 to 50": 72, "50 to 100": 7, "100 to 150": 4, "150 to 200": 4, "200 to 250": 2, "250 to 300": 1, "300 to 350": 1, "350 to 400": 1, "400 to 450": 2, "450 to 500": 2, "over 500": 4}, "percent_of_heat_by_branch": {"1": 27, "2": 25, "3": 7, "4": 2, "5": 8, "6": 1, "7 to 216": 30}, "modes_that_carry_the_most_heat": [{"branch": 1, "at": "q = (1/5, 0, 0)", "equivalent_wavevectors": 6, "frequency_cm-1": 15, "speed_km_per_s": 2.0, "lifetime_ps": 13, "percent_of_heat": 9.1}, {"branch": 2, "at": "q = (1/5, 0, 0)", "equivalent_wavevectors": 6, "frequency_cm-1": 15, "speed_km_per_s": 1.9, "lifetime_ps": 9.2, "percent_of_heat": 6.2}, {"branch": 1, "at": "q = (0, 1/5, 1)", "equivalent_wavevectors": 6, "frequency_cm-1": 20, "speed_km_per_s": 1.7, "lifetime_ps": 11, "percent_of_heat": 5.5}, {"branch": 2, "at": "q = (0, 0, 1)", "equivalent_wavevectors": 2, "frequency_cm-1": 17, "speed_km_per_s": 1.8, "lifetime_ps": 20, "percent_of_heat": 5.2}, {"branch": 1, "at": "q = (0, 0, 1)", "equivalent_wavevectors": 2, "frequency_cm-1": 17, "speed_km_per_s": 1.8, "lifetime_ps": 20, "percent_of_heat": 5.2}, {"branch": 3, "at": "q = (1/5, 0, 0)", "equivalent_wavevectors": 6, "frequency_cm-1": 24, "speed_km_per_s": 2.5, "lifetime_ps": 4.0, "percent_of_heat": 4.6}, {"branch": 2, "at": "q = (1/5, 0, 1)", "equivalent_wavevectors": 6, "frequency_cm-1": 24, "speed_km_per_s": 1.8, "lifetime_ps": 7.3, "percent_of_heat": 4.1}, {"branch": 5, "at": "q = (0, 0, 1)", "equivalent_wavevectors": 2, "frequency_cm-1": 36, "speed_km_per_s": 3.4, "lifetime_ps": 3.3, "percent_of_heat": 3.1}], "heat_capacity_weighted_anharmonic_linewidth_percent_of_frequency": 6.8, "cubic_forces_at_classical_thermal_displacements_percent_of_harmonic": 15, "four_phonon_percent_of_heat_carrying_phonons_scattering": 19, "tunnelling_percent_of_conductivity": 60}, "ground_state": {"method": "r²SCAN+U", "program": "dft", "energy_above_hull_meV_per_atom": 0, "magnetic_order": "ferromagnetic", "kind_of_order_is_decided_in_this_method": false}, "notes_on_the_results": {"notes": ["The conductivity would be 11% higher without four-phonon scattering, and unchanged in the relaxation-time approximation.", "Our own correction for the longest sound waves, which phono3py's mesh samples poorly, gives 8% of the conductivity.", "The grains' walls are taken to scatter every phonon. The conductivity in grains includes 0.43 W/(m K) of tunnelling, which was calculated again with the walls' scattering added to the modes' widths. The values by axis within one grain include tunnelling.", "Tunnelling isn't calculated again for the mean values without four-phonon scattering and with one isotope of each element, but is held at 0.43 W/(m K).", "By the fitted force constants, the lowest optical mode at Γ is 36 cm⁻¹, with 90% of its kinetic energy on Pb (55% on Pb2 and 35% on Pb1); and the lowest mode of the waves that double the cell, at q = (0, 0, 3/2), is 24 cm⁻¹, moving the atoms mostly perpendicular to c, with 80% of its kinetic energy on Pb (58% on Pb2 and 23% on Pb1) and 12% on O. Under 40 cm⁻¹ the fit can be off by tens of cm⁻¹, and can hide a weak instability. A mode can be low because its atoms are heavy, so these shares needn't show which atom is held most loosely.", "At 300 K its phonons are strongly damped. Heat then also shifts their frequencies, which is left out, and can change the value by a third or more.", "A separate calculation of its harmonic spectrum, by frozen waves, found no imaginary mode at its own wavevectors.", "The remaining notes are on the crystal's structure and ground state.", "The crystal's relaxation moved far from the starting structure.", "The magnetic order is undecided, since the lowest states are too close to rank with confidence. The spins lie 8.6 Å or more apart and hardly couple, so they would be paramagnetic at all but the lowest temperatures.", "The gap depends on the order: in r²SCAN+U and on the same k-points, another state, with opposed spins and no net moment, has a gap that is 0.06 eV wider."]}, "run_times": {"this_property": ["Drawing of randomly displaced supercells: 7 s on 4 vCPUs (Intel Xeon).", "r²SCAN+U single point, 28 runs (spin-polarised): from 44 s (216 atoms, 1 k-point) to 6.2 min (360 atoms, 2 k-points) on 16 vCPUs, summing to 63 min.", "PBEsol+U single point, 2 runs (72 atoms, spin-polarised): 20 s (16 k-points) and 36 s (49 k-points) on 16 vCPUs (Intel Xeon).", "PBEsol+U relaxation (72 atoms, 16 k-points, spin-polarised, 7 steps): 36 s on 16 vCPUs (Intel Xeon).", "PBEsol+U single point with band energies, 2 runs (72 atoms, 49 k-points, spin-polarised): 53 s (bands at 8 k-points) and 86 s (bands at 28 k-points) on 16 vCPUs (Intel Xeon).", "PBEsol+U DFPT permittivity and Born charges with their ground state (72 atoms, 25 k-points, further k-points of its own for the field's response, spin-polarised): 3.4 min on 16 vCPUs (Intel Xeon).", "phono3py and FourPhonon, phonon Boltzmann transport with three-phonon scattering and randomly sampled four-phonon processes, after a fit of force constants to given forces (72 atoms, 75 three-phonon q-points): 11 min on 16 vCPUs (AMD EPYC).", "Together these used 22 vCPU-hours."]}}